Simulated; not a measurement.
{"formula": "RbCrF3", "space_group": "I4/mcm", "property": "refractive index and optical absorption", "method": {"name": "r²SCAN+U by independent particles, moved to HSE06's gap, without excitons, local fields, phonons or spin–orbit coupling", "program": "dft", "known_error": "We have no test on magnets, and in our tests on 54 other crystals with direct gaps over 1.2 eV, it missed the refractive index measured below the gap by 3% on average."}, "notes": ["In a magnet one shift for all transitions is crude, and those within an ion's own shell, which colour many such crystals, are missing.", "The onsets share the error of HSE06's gap. In our tests on 44 magnetic insulators of 3d metals, HSE06 missed the measured gap, mostly an edge of absorption, by 0.7 eV on average, and was usually too wide.", "The remaining notes are on the crystal's structure and ground state.", "In our tests on five chlorides and bromides, the gap in r²SCAN with a U was up to 1.5 eV too narrow. We have tested no fluoride, whose gap may be several eV too narrow.", "r²SCAN+U can choose the wrong magnetic order, or give one to a crystal that really has none."], "caution": "The crystal's structure or ground state is in some doubt; see the notes after the results.", "values": {"refractive_index_at_long_wavelengths": 1.55, "electronic_permittivity": 2.4, "refractive_index_at_589_nm": 1.57, "refractive_index_at_589_nm_by_polarisation": {"across c": 1.6, "along c": 1.51}, "birefringence_at_long_wavelengths": 0.069, "birefringence_at_589_nm": 0.091, "abbe_number": 28, "onset_of_direct_absorption_at_1_per_μm_eV": 4.0, "onset_above_band_gap_eV": 0.03, "onset_of_direct_absorption_at_10_per_μm_eV": 4.13, "direct_absorption_at_589_nm_per_μm": 0, "efficiency_of_an_ideal_solar_cell_0.5_μm_thick_by_direct_absorption_percent": 0.0}, "structure": {"cell": {"a": 6.172, "c": 8.06}, "sites": [["Rb", "4a", 0, 0, 0.25], ["Cr", "4d", 0, 0.5, 0], ["F", "4b", 0, 0.5, 0.25], ["F", "8h", 0.2258, 0.7258, 0]], "relaxed_in": "r²SCAN+U (U = 1 eV on Cr)", "starting_structure": "a calculated one from the Alexandria database"}, "ground_state": {"method": "r²SCAN+U", "program": "dft", "energy_above_hull_meV_per_atom": 34, "magnetic_order": "antiferromagnetic"}, "notes_on_the_results": {"notes": ["Every transition is moved up by 1.80 eV, which makes the least direct gap 4.00 eV, as in HSE06. The band gap in HSE06 is 3.97 eV, and without phonons nothing is absorbed between the two.", "The transition across r²SCAN+U's least direct gap is weak: its Kane energy 2|p|²/m is 0.05 eV, as a mean over polarisations (0.08 across c and 0.00 along c). No transition at that point up to 3.0 eV higher has a mean Kane energy of 1 eV.", "Some polarisation reaches 1 per μm at 4.00 eV, and at 4.27 eV all of them do, a spread of 0.27 eV. By axis, it is first reached at 4.00 eV across c and 4.27 eV along c.", "Up to 11 eV, the mean ε₂, smoothed by 0.1 eV, has peaks of 2.3 at 4.3 eV, 0.35 at 7.6 eV and 0.70 at 9.4 eV.", "The remaining notes are on the crystal's structure and ground state.", "The lowest calculated mixture of competing phases rests on the fitted energy of Cr, with which that metal's compounds are usually off by 0.1 eV for each of its atoms, and seldom by over 0.3. Alloys and other metal-rich compounds of Cr are left out in r²SCAN+U, and one of them might lower the mixture."]}, "run_times": {"this_property": ["HSE06 single point with band energies (20 atoms, 32 k-points, bands at 2 k-points, spin-polarised): 18 s on 16 vCPUs (AMD EPYC).", "r²SCAN+U single point with independent-particle optics (20 atoms, 144 k-points, 36-point k-mesh for the optics, 172 bands, k·p interpolation between the k-points, spin-polarised): 45 s on 16 vCPUs (Intel Xeon).", "r²SCAN+U single point with independent-particle optics (20 atoms, 144 k-points, 1 k-point for the optics, 50 empty bands, spin-polarised): 20 s on 16 vCPUs (Intel Xeon).", "Together these used 22 vCPU-minutes."]}}